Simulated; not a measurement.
{"formula": "V4O7F5", "space_group": "P1", "property": "Bader charges", "method": {"name": "r²SCAN+U (U = 1 eV on V), with Bader's analysis of the density", "program": "our DFT code", "known_error": "In our tests on over 100 crystals, our DFT code's and VASP's mean charges of an element differed by 0.01 e in the median, and by about 0.3 e at most, in perchlorates, where our DFT code's match a calculation with all the electrons."}, "notes": ["Sites are numbered by element in the order of the structure's list, and are given only where an element's atoms differ by 0.05 e or more.", "A Bader charge is not an oxidation state: in a salt it's usually smaller, and in an alloy it also counts how the atoms share the space.", "Our own script averages the atoms' charges, and gives any maximum of the density on a bond between two like atoms of a non-metal or metalloid to those atoms.", "The remaining notes are on the crystal's structure and ground state.", "r²SCAN+U can choose the wrong magnetic order, or give one to a crystal that really has none.", "A U can give moments to a compound with one d electron that really has none, as it does the metal SrVO₃, and VO₂, whose ions really pair."], "values": {"mean_charges_e": {"V": 2.38, "O": -0.87, "F": -0.7}, "charges_of_unlike_sites_e": {"V1": 2.4, "V2": 2.4, "V3": 2.42, "V4": 2.3, "O1": -0.87, "O2": -0.91, "O3": -0.91, "O4": -0.87, "O5": -0.8, "O6": -0.88, "O7": -0.82}, "mean_basin_volumes_Å3": {"V": 6.6, "O": 14.2, "F": 13.5}}, "structure": {"cell": {"a": 5.078, "b": 5.23, "c": 8.812, "alpha": 105.98, "beta": 90.01, "gamma": 118.62}, "sites": [["V", "1a", 0, 0, 0], ["V", "1a", 0.2097, 0.4988, 0.7867], ["V", "1a", 0.4952, -0.0051, 0.5065], ["V", "1a", 0.7622, 0.5656, 0.2662], ["O", "1a", 0.1875, 0.8014, 0.3729], ["O", "1a", 0.198, 0.8123, 0.9438], ["O", "1a", 0.2257, 0.3126, 0.9126], ["O", "1a", 0.6768, 0.8032, 0.4516], ["O", "1a", 0.7022, 0.8022, 0.866], ["O", "1a", 0.8124, 0.7839, 0.1544], ["O", "1a", 0.8583, 0.3066, 0.7039], ["F", "1a", 0.3155, 0.8264, 0.6638], ["F", "1a", 0.3424, 0.2872, 0.204], ["F", "1a", 0.3559, 0.3251, 0.6185], ["F", "1a", 0.7217, 0.3029, 0.4158], ["F", "1a", 0.845, 0.2766, 0.1199]], "relaxed_in": "r²SCAN+U (U = 1 eV on V)", "starting_structure": "a calculated one from the Alexandria database"}, "ground_state": {"method": "r²SCAN+U", "program": "our DFT code", "energy_above_hull_meV_per_atom": 7, "magnetic_order": "antiferromagnetic"}, "run_times": {"this_property": ["Our DFT code, r²SCAN+U single point with Bader charges (32 atoms, 112 k-points, spin-polarised): 2.8 min on 16 vCPUs (Intel Xeon)."]}}